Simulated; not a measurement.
{"formula": "LiEu2H4", "space_group": "I4/mmm", "property": "orbital make-up of the electronic states", "method": {"name": "r²SCAN, with Löwdin's projections of the states", "program": "our DFT code", "known_error": "In our tests on 61 crystals, our DFT code and VASP agreed within 0.05 eV on a centre and 1 point on a share nine times in ten, but another choice of orbitals often changes a share by 10 to 60% of itself, and typically moves a centre by 0.1 eV, or by 0.3 for an early metal's d and 0.7 for a metal's p."}, "notes": ["Our DFT code projects the states on free atoms' orbitals, made orthogonal by Löwdin's method, and our own script averages over energy, so counts and shares are approximate.", "A shell's centre is the mean energy of the middle 80% of its filled states, over all its element's atoms, and its marks are the means around their 10% and 90% points. Its count includes its share of the bonds, so a formally empty shell has one too.", "Energies are from the Fermi level, and states are counted down to −12 eV, or −17 for Eu 5d. A shell may have gaps between its marks, so its centre is a mean and needn't be a level. Weight in a distant band can pull a mark far out, and the centre too.", "Densities of states are of both spins, and are converged to about 5%, except beside narrow peaks and in dips. Those at the Fermi level are averaged over about 0.1 eV, so beside a steep edge they take in its tail.", "The rest of the states lies in shells that aren't named, such as most elements' outer s, or in no orbital, as between the atoms. Most metals' empty p shells aren't projected on, so their neighbours' counts and shares take in part of that weight.", "The d shell of Eu is wide enough to take in part of the neighbours' states, so its weight in the filled states and at the Fermi level can be too high.", "These states are calculated without spin–orbit coupling, which would split Eu 4f.", "The remaining notes are on the crystal's structure and ground state.", "r²SCAN puts Eu's filled 4f levels too high, which narrows the gap of a compound of divalent Eu or closes it, and its volume can be 5% too small.", "r²SCAN can choose the wrong magnetic order in a metal."], "structure": {"cell": {"a": 3.735, "c": 12.598}, "sites": [["Li", "2a", 0, 0, 0], ["Eu", "4e", 0, 0, 0.3553], ["H", "4c", 0, 0.5, 0], ["H", "4e", 0, 0, 0.1623]], "relaxed_in": "r²SCAN", "starting_structure": "a calculated one from the Alexandria database"}, "values": {"filled_shells": {"Eu 5d": {"electrons_per_atom": 1.6, "centre_eV": -3.45, "lower_mark_eV": -5.6, "upper_mark_eV": -0.3}, "Eu 4f": {"electrons_per_atom": 6.9, "centre_eV": -0.66, "lower_mark_eV": -0.9, "upper_mark_eV": -0.5}, "H 1s": {"electrons_per_atom": 1.2, "centre_eV": -4.85, "lower_mark_eV": -6.3, "upper_mark_eV": -3.8}}, "states_at_the_fermi_level_per_eV_per_atom": 0.5, "mean_states_per_eV_per_atom_in_ranges_from_the_fermi_level": {"−1.5 to 0 eV": 1.43, "−0.3 to 0 eV": 0.42, "0 to 0.3 eV": 0.23, "0 to 1.5 eV": 0.23}, "shares_at_the_fermi_level_percent": {"Eu 5d": 52, "Eu 4f": 36, "H 1s": 5, "the rest": 7}, "states_at_the_fermi_level_per_eV_per_atom_of_its_element": {"Eu 5d": 0.91, "Eu 4f": 0.63, "H 1s": 0.042}}, "ground_state": {"method": "r²SCAN", "program": "our DFT code", "energy_above_hull_meV_per_atom": 24, "magnetic_order": "ferromagnetic"}, "notes_on_the_results": {"notes": ["Within 1.5 eV of the Fermi level the density of states, per eV and atom and averaged over about 0.1 eV, is highest (5.68) at −0.65 eV. It stays above half of that from −0.78 to −0.48 eV. Within 1.5 eV of the Fermi level it is lowest (0.026) at the lower end of that range."]}, "run_times": {"this_property": ["Our DFT code, r²SCAN single point with density of states (7 atoms, 10×10×10 k-mesh, 18×18×18 k-mesh for the density of states, spin-polarised): 12 s on 16 vCPUs (AMD EPYC)."]}}